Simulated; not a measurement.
{"formula": "SrHfV2O8", "space_group": "C2/m", "property": "dielectric response", "method": {"name": "r²SCAN perturbation theory, at 0 K", "program": "dft", "known_error": "In our tests against measurements, in r²SCAN, electronic permittivities under 5, in transition metals' compounds, were typically 10% off (4 crystals), and static ones under 20 were 4% off (85, mostly measured at room temperature)."}, "notes": ["The indices and the reflectance, at normal incidence, hold well below the gap and above the vibrations, and the polarisability is by Clausius and Mossotti's relation. A single permittivity is a mean over directions, and the single index and the reflectance follow from the mean electronic permittivity. The principal indices are listed lowest first, and the birefringence is their spread.", "Tensors have x along a and y in the plane of a and b, and a Born tensor is that of the atom at its site's listed position, with a row for each direction of the field. An element's sites are numbered in the structure's order.", "The listed frequencies are harmonic, at Γ and transverse, with each degenerate set given once. Stability away from Γ wasn't calculated.", "The values leave out spin–orbit coupling.", "The remaining notes are on the crystal's structure and ground state.", "In our tests on thirteen oxides of pentavalent V, the gap in r²SCAN was from 13% narrower than the measured one to 30% wider, and more often wider."], "structure": {"cell": {"a": 8.736, "b": 5.731, "c": 7.344, "beta": 91.18}, "sites": [["Sr", "2a", 0, 0, 0], ["Hf", "2c", 0, 0, 0.5], ["V", "4i", 0.366, 0, 0.7265], ["O", "4i", 0.2307, 0, 0.5578], ["O", "4i", 0.2875, 0, 0.9281], ["O", "8j", 0.025, 0.2449, 0.293]], "relaxed_in": "r²SCAN", "starting_structure": "a calculated one, made by putting other elements into a structure from the Materials Project or the Crystallography Open Database and relaxing it with the learned potential PET-OMat"}, "values": {"static_permittivity": 13.9, "electronic_permittivity": 3.6, "ionic_permittivity": 10.3, "refractive_index": 1.9, "principal_refractive_indices": [1.849, 1.893, 1.95], "birefringence": 0.101, "reflectance_below_the_gap": 0.096, "electronic_polarisability_Å3_per_formula_unit": 20.4, "static_permittivity_tensor": [[11.1, 0, -0.33], [0, 21.7, 0], [-0.33, 0, 8.93]], "electronic_permittivity_tensor": [[3.58, 0, 0.01], [0, 3.8, 0], [0.01, 0, 3.42]], "born_charges_e": [{"site": "Sr", "mean": 2.7, "tensor": [[2.52, 0, 0.47], [0, 2.5, 0], [-0.44, 0, 3.1]]}, {"site": "Hf", "mean": 6.17, "tensor": [[6.6, 0, -1.73], [0, 6.79, 0], [1.35, 0, 5.12]]}, {"site": "V", "mean": 3.88, "tensor": [[3.76, 0, 0.59], [0, 4.31, 0], [-0.22, 0, 3.56]]}, {"site": "O1", "mean": -2.13, "tensor": [[-3.74, 0, -1.59], [0, -0.87, 0], [-1.69, 0, -1.76]]}, {"site": "O2", "mean": -1.54, "tensor": [[-1.33, 0, 0.6], [0, -0.73, 0], [1.11, 0, -2.57]]}, {"site": "O3", "mean": -2.32, "tensor": [[-1.63, -1.5, 0.52], [-1.32, -3.68, 0.95], [0.17, 0.65, -1.67]]}], "infrared_active_frequencies_cm-1": [35, 83, 107, 126, 182, 187, 194, 222, 295, 326, 332, 371, 419, 427, 703, 753, 851, 938], "permittivity_that_each_adds": [2.82, 0.39, 0.66, 0.55, 1.21, 0.45, 0.59, 1.09, 0.34, 0.07, 0.06, 0.2, 0.13, 0.22, 0.73, 0.43, 0.29, 0.07], "other_optical_frequencies_cm-1": [115, 131, 174, 183, 247, 324, 365, 379, 394, 440, 473, 731, 790, 941, 973], "highest_polar_longitudinal_frequency_cm-1": 995}, "ground_state": {"method": "r²SCAN", "program": "dft", "energy_above_hull_meV_per_atom": 1, "magnetic_order": "none"}, "notes_on_the_results": {"notes": ["Of the 10.3 that the ions add to the mean permittivity, 2.82 comes from the vibration at 35 cm⁻¹ (kinetic energy 57% Sr and 36% O), 1.21 from that at 182 cm⁻¹ (45% Hf, 25% Sr, 19% O and 11% V) and 1.09 from that at 222 cm⁻¹ (67% O and 24% Hf). The polar vibrations' mean frequency, weighted by what each adds and taken over inverse squares, is 63 cm⁻¹.", "The lowest optical vibration's kinetic energy is 57% Sr and 36% O, and the highest one's 69% O and 31% V.", "The structure's symmetry forbids piezoelectricity."]}, "run_times": {"this_property": ["r²SCAN DFPT Γ-point phonons, permittivity and Born charges with their ground state (12 atoms, 48 k-points, further k-points of its own for the field's response): 24 s on 16 vCPUs (AMD EPYC)."]}}